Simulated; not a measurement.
{"formula": "Ag4V2O7", "space_group": "Pbca", "property": "formation and cohesive energy", "units": {"formation energy": "eV per atom", "cohesive energy": "eV per atom"}, "notes": ["These energies are for 0 K, without zero-point motion, and without spin–orbit coupling unless their method names it.", "The starting structure is a measured one from the Crystallography Open Database, with 208 atoms in the primitive cell.", "The ground states with a U are in PBE+U (U = 2.4 eV on V).", "A method without structure_from relaxed the crystal itself. Its time sums all of its runs on this crystal, with any search of magnetic orders. A method with structure_from starts from that ground state, whose runs its time leaves out, and so does one with relaxed_again_from, which then relaxes the crystal by its own method. Runs on elements and free atoms, which many crystals share, are mostly left out too. Machines differ, so like runs' times can differ severalfold. K-points are counted before symmetry."], "caution": "Some of these results are doubtful; see the notes after them.", "calculated": {"the local density approximation": [{"method": "LDA", "program": "our DFT code", "notes": ["Its PAW files were made for PBE, and in tests two programs' LDA formation energies typically differed by 0.01 eV per atom, and by 0.02 in oxides."], "caution": "Some of these results are doubtful; see the notes after them.", "values": {"formation energy": -1.463}, "vCPU_hours": 19, "longest_run": "Our DFT code, LDA single point (208 atoms, 8 k-points, spin-polarised, light settings): 9.1 min on 16 vCPUs (AMD EPYC)"}], "GGAs": [{"method": "BLYP", "program": "our DFT code", "caution": "Some of these results are doubtful; see the notes after them.", "values": {"formation energy": -1.494}, "vCPU_hours": 16, "longest_run": "Our DFT code, BLYP relaxation (208 atoms, 4 k-points, 16 steps): 16 min on 16 vCPUs (Intel Xeon)"}, {"method": "PBE", "program": "our DFT code", "caution": "Some of these results are doubtful; see the notes after them.", "values": {"formation energy": -1.316}, "vCPU_hours": 13, "longest_run": "Our DFT code, PBE relaxation (208 atoms, 4 k-points, 16 steps): 9.3 min on 16 vCPUs (AMD EPYC)"}, {"method": "PBEsol", "program": "our DFT code", "caution": "Some of these results are doubtful; see the notes after them.", "values": {"formation energy": -1.294}, "vCPU_hours": 14, "longest_run": "Our DFT code, PBEsol relaxation (208 atoms, 4 k-points, 12 steps): 7.9 min on 16 vCPUs (AMD EPYC)"}, {"method": "revPBE", "program": "our DFT code", "caution": "Some of these results are doubtful; see the notes after them.", "values": {"formation energy": -1.266}, "vCPU_hours": 15, "longest_run": "Our DFT code, revPBE relaxation (208 atoms, 4 k-points, 31 steps): 16 min on 16 vCPUs (Intel Xeon)"}, {"method": "RPBE", "program": "our DFT code", "caution": "Some of these results are doubtful; see the notes after them.", "values": {"formation energy": -1.282}, "vCPU_hours": 18, "longest_run": "Our DFT code, RPBE relaxation (208 atoms, 4 k-points, 25 steps): 21 min on 16 vCPUs (Intel Xeon)"}], "GGAs with dispersion forces": [{"method": "PBE+D3", "program": "our DFT code", "caution": "Some of these results are doubtful; see the notes after them.", "values": {"formation energy": -1.262}, "vCPU_hours": 13, "longest_run": "Our DFT code, PBE+D3 single point (208 atoms, 18 k-points): 8.0 min on 16 vCPUs (Intel Xeon)"}, {"method": "revPBE+D3", "program": "our DFT code", "values": {"formation energy": -1.149}, "vCPU_hours": 9.3, "longest_run": "Our DFT code, revPBE+D3 relaxation (208 atoms, 4 k-points, 15 steps): 7.6 min on 16 vCPUs (AMD EPYC)"}], "meta-GGAs": [{"method": "r²SCAN", "program": "our DFT code", "values": {"formation energy": -1.47, "cohesive energy": 4.6}, "vCPU_hours": 8.2, "longest_run": "Our DFT code, r²SCAN relaxation (208 atoms, 4 k-points, 15 steps): 8.7 min on 16 vCPUs (AMD EPYC)"}, {"method": "r²SCAN+D3", "program": "our DFT code", "values": {"formation energy": -1.455}, "vCPU_hours": 8.4, "longest_run": "Our DFT code, r²SCAN+D3 relaxation (208 atoms, 4 k-points, 16 steps): 7.8 min on 16 vCPUs (AMD EPYC)"}, {"method": "r²SCAN+D4", "program": "our DFT code", "values": {"formation energy": -1.497}, "vCPU_hours": 9.7, "longest_run": "Our DFT code, r²SCAN+D4 relaxation (208 atoms, 4 k-points, 17 steps): 10 min on 16 vCPUs (AMD EPYC)"}, {"method": "r²SCAN+rVV10", "program": "our DFT code", "values": {"formation energy": -1.489, "cohesive energy": 4.76}, "vCPU_hours": 7.6, "longest_run": "Our DFT code, r²SCAN+rVV10 relaxation (208 atoms, 4 k-points, 15 steps): 7.3 min on 16 vCPUs (AMD EPYC)"}], "functionals with a Hubbard U": [{"method": "PBE+U", "program": "our DFT code", "is_fitted_to_such_measurements": true, "notes": ["The reference energies of O₂, F₂, Cl₂ and each metal with a U, and most values of U, were fitted to measured formation enthalpies, which may have included this crystal's."], "caution": "Some of these results are doubtful; see the notes after them.", "values": {"formation energy": -1.41}, "vCPU_hours": 14, "longest_run": "Our DFT code, PBE+U relaxation (208 atoms, 4 k-points, 10 steps): 7.8 min on 16 vCPUs (AMD EPYC)"}], "hybrid functionals": [{"method": "B3LYP", "program": "our DFT code", "caution": "Some of these results are doubtful; see the notes after them.", "values": {}, "vCPU_hours": 34, "longest_run": "Our DFT code, B3LYP relaxation (208 atoms, 2 k-points, 15 steps): 22 min on 32 vCPUs (AMD EPYC)"}, {"method": "HSE06", "program": "our DFT code", "caution": "Some of these results are doubtful; see the notes after them.", "values": {"formation energy": -1.372}, "vCPU_hours": 25, "longest_run": "Our DFT code, HSE06 relaxation (208 atoms, 2 k-points, 18 steps): 18 min on 32 vCPUs (AMD EPYC)", "notes_on_the_results": {"notes": ["Its formation energy is from fcc Ag (space group Fm-3m), bcc V (space group Im-3m, ferromagnetic in the lowest state that our search found in HSE06, unlike the real metal; the moments lower it by about 35 meV per atom) and O₂ molecules."]}}, {"method": "HSE06+D3", "program": "our DFT code", "values": {"formation energy": -1.275}, "vCPU_hours": 24, "longest_run": "Our DFT code, HSE06+D3 relaxation (208 atoms, 2 k-points, 11 steps): 20 min on 32 vCPUs (AMD EPYC)", "notes_on_the_results": {"notes": ["Its formation energy is from fcc Ag (space group Fm-3m), bcc V (space group Im-3m, ferromagnetic in the lowest state that our search found in HSE06+D3, unlike the real metal; the moments lower it by about 35 meV per atom) and O₂ molecules."]}}, {"method": "PBE0", "program": "our DFT code", "caution": "Some of these results are doubtful; see the notes after them.", "values": {}, "vCPU_hours": 36, "longest_run": "Our DFT code, PBE0 relaxation (208 atoms, 2 k-points, 18 steps): 38 min on 32 vCPUs (AMD EPYC)"}, {"method": "r²SCAN0", "program": "our DFT code", "values": {}, "vCPU_hours": 16, "longest_run": "Our DFT code, r²SCAN0 relaxation (208 atoms, 2 k-points, 8 steps): 9.8 min on 32 vCPUs (AMD EPYC)"}]}, "without_a_value": [{"methods": ["AM05 in VASP", "BEEF-vdW in VASP", "vdW-DF2 in VASP", "rev-vdW-DF2 in VASP", "optB88-vdW in VASP", "vdW-DF-cx in VASP", "vdW-DF3-opt2 in VASP", "rVV10 in VASP", "LAK in VASP", "revTPSS in VASP", "PBEsol in VASP", "r²SCAN in VASP", "PBE in VASP"], "why": "It gave no result. It was stopped before it finished."}, {"methods": ["optB86b-vdW in VASP"], "why": "It gave no result. VASP was stopped at our time limit for one cycle."}, {"methods": ["SCAN in VASP"], "why": "It gave no result. VASP ran short of memory."}, {"methods": ["MS2 in VASP"], "why": "It gave no result. VASP ran short of memory or was stopped at our time limit for one cycle."}, {"methods": ["r²SCAN-L in VASP"], "why": "Our set-up doesn't run it."}, {"methods": ["OFR2 in VASP"], "why": "Our set-up doesn't run it."}, {"methods": ["HSEsol in our DFT code", "r²SCANh in our DFT code"], "why": "It gave no result. For this cell, the hybrid's levels need more than 48 GiB of memory, and no run with more gave a result here."}, {"methods": ["r²SCAN in ABINIT"], "why": "It gave no result. Our own script stopped one of ABINIT's runs in the first step of its SCF, because its log had been silent for 30 minutes. It may only have been slow. That is listed as an error, though the stop was ours."}], "notes_on_the_results": {"notes_on_several_methods": [{"methods": ["LDA", "BLYP", "PBE", "PBEsol", "revPBE", "RPBE", "PBE+D3", "PBE+U", "B3LYP", "HSE06", "PBE0"], "note": "Its relaxation moved far from the starting structure, so its bonding may differ from the real crystal's."}]}}